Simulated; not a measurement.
{"formula": "La2In3Ge2", "space_group": "C2/m", "property": "relaxed structure and formation energy", "method": {"name": "r²SCAN", "program": "dft", "known_error": "On alloys and other crystals with few anions or none in our tests, it missed measured formation enthalpies by 0.05 eV per atom and volumes by 1.5% on average. Its competing phases and elements may have used any of our builds. Put on one zero, their energies agreed within 0.13 meV per atom in nine of ten, but about one magnetic run in fifty ended in another state."}, "notes": ["A learned potential took the relaxation's first steps, and DFT finished it. No distortion of lower symmetry was looked for, except any that an order of spins or orbitals brings, so the crystal may be unstable against one.", "The hull is built from a list of measured and predicted phases of these elements, in the same method. Most of those were relaxed by a learned potential and then loosely by DFT, which in a few left the potential's cell as it was.", "The states at the Fermi level are averaged over about 0.1 eV.", "A label such as In1 counts that element's sites, in the structure's order.", "The formation energy is relative to double hcp La, tetragonal In and diamond Ge.", "Our list of phases has no other structure of this formula, so none was compared."], "structure": {"cell": {"a": 11.193, "b": 4.484, "c": 7.28, "beta": 100.78}, "sites": [["La", "4i", 0.3795, 0, 0.6747], ["In", "2a", 0, 0, 0], ["In", "4i", 0.3059, 0, 0.1387], ["Ge", "4i", 0.0935, 0, 0.6222]], "relaxed_in": "r²SCAN", "before_relaxation": {"source": "a calculated one from the Alexandria database", "space_group": "C2/m", "cell": {"a": 11.206, "b": 4.511, "c": 7.299, "beta": 100.34}, "sites": [["La", "4i", 0.3798, 0, 0.674], ["In", "2a", 0, 0, 0], ["In", "4i", 0.3057, 0, 0.1403], ["Ge", "4i", 0.0945, 0, 0.6218]]}}, "values": {"formation_energy_eV_per_atom": -0.649, "energy_above_hull_meV_per_atom": 20, "cohesive_energy_eV_per_atom": 3.91, "band_gap_eV": 0.0, "states_at_fermi_level_per_eV_per_atom": 0.37, "unenhanced_sommerfeld_coefficient_mJ_per_K2_per_mol_of_atoms": 0.88, "density_g_per_cm3": 7.1, "volume_Å3_per_atom": 25.64, "magnetic_order": "none", "dimensions_of_bonding": 3, "is_polar": false, "nearest_neighbours_Å": {"Ge–Ge": 2.48, "In–Ge": 2.93, "La–Ge": 3.15}, "neighbours": {"La": "5 Ge (1 at 3.15, 2 at 3.17 and 2 at 3.35 Å), 7 In at 3.36 to 3.83 Å and 3 La (1 at 4.04 and 2 at 4.14 Å)", "In1": "2 Ge at 3.12 Å, 4 La at 3.36 Å and 6 In (2 at 3.38 and 4 at 3.40 Å)", "In2": "2 Ge at 2.93 Å, 5 In (2 at 3.12, 1 at 3.38 and 2 at 3.40 Å) and 5 La at 3.50 to 3.83 Å", "Ge": "1 Ge at 2.48 Å, 3 In (2 at 2.93 and 1 at 3.12 Å) and 5 La (1 at 3.15, 2 at 3.17 and 2 at 3.35 Å)"}, "lowest_mixture_of_other_formulas": [{"formula": "LaIn3", "space_group": "P6_3/mmc", "share_of_atoms": 0.571, "formation_energy_eV_per_atom": -0.598, "structure_is_by_analogy": true}, {"formula": "La6Ge11", "space_group": "P2_1/c", "share_of_atoms": 0.405, "formation_energy_eV_per_atom": -0.808, "structure_is_from": "the Materials Project"}, {"formula": "Ge", "share_of_atoms": 0.024}], "energy_above_that_mixture_meV_per_atom": 20}, "notes_on_the_results": {"notes": ["The relaxed crystal is itself among the listed phases, one from Alexandria.", "No lower state came from starting with parallel or opposed spins."]}, "run_times": {"relaxation_and_ground_state": ["The learned potential PET-MAD, first guess at the structure, which DFT may not use (7 atoms): 12 s on 4 vCPUs (AMD EPYC).", "r²SCAN single point, 7 runs (7 atoms): from 10 s (192 k-points, light settings) to 23 s (192 k-points, spin-polarised, light settings) on 4 vCPUs (AMD EPYC), summing to 1.8 min.", "r²SCAN single point, 5 runs: from 9 s (14 atoms, 96 k-points, spin-polarised, light settings) to 17 s (14 atoms, 120 k-points, spin-polarised, light settings) on 16 vCPUs (AMD EPYC), summing to 64 s.", "r²SCAN relaxation (7 atoms, 200 k-points, 6 steps): 11 s on 16 vCPUs (AMD EPYC).", "r²SCAN single point with band energies (7 atoms, 288 k-points, bands at 353 k-points): 14 s on 16 vCPUs (AMD EPYC).", "Together these used 32 vCPU-minutes."]}}